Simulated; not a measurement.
{"formula": "LiPaF6", "space_group": "R-3", "property": "spin–orbit splittings at the band edges", "method": {"name": "r²SCAN with spin–orbit coupling", "program": "dft", "known_error": "In our tests on 11 semiconductors with no atom heavier than tellurium, r²SCAN's split-off energies were typically 5% under the measured ones (in Carrier and Wei, arXiv:cond-mat/0403409), while its gaps are usually too narrow, and its spin splittings have had only one test against measurement (Sakano et al., arXiv:1205.3005)."}, "notes": ["The bands, and so the gap, were made self-consistent with spin–orbit coupling, with no atom moved.", "The crystal has an inversion, which with time reversal keeps every level twofold, so no band's spins are split.", "Coordinates of k are in the reciprocal axes of the conventional cell.", "The remaining notes are on the crystal's structure and ground state.", "Few compounds of Pa have been made, so a missing competing phase is likelier than usual.", "Where empty 5f levels set the gap, that in r²SCAN can be far narrower than a hybrid functional's, and we haven't tested it against measurement.", "With spin–orbit coupling a gap in r²SCAN is usually too narrow, so it needn't be nearer the real one than the gap without."], "values": {"r²SCAN_gap_without_the_coupling_eV": 4.8, "r²SCAN_gap_with_the_coupling_eV": 4.55, "valence_top_at": "zone-boundary point k = (0.5, 0, 0.5)", "conduction_bottom_at": "zone-boundary point k = (0.5, 0, 0.5)", "valence_spin_splitting_meV": 0, "valence_spin_splitting_coefficient_α_eV_Å": 0, "conduction_spin_splitting_meV": 0, "conduction_spin_splitting_coefficient_α_eV_Å": 0}, "structure": {"cell": {"a": 5.208, "c": 14.435}, "sites": [["Li", "3a", 0, 0, 0], ["Pa", "3b", 0, 0, 0.5], ["F", "18f", 0.0338, 0.3453, 0.5844]], "relaxed_in": "r²SCAN", "starting_structure": "a calculated one from the Open Quantum Materials Database"}, "ground_state": {"method": "r²SCAN", "program": "dft", "energy_above_hull_meV_per_atom": 0, "magnetic_order": "none"}, "notes_on_the_results": {"notes": ["Without the coupling, the valence edge at the zone-boundary point k = (0.5, 0, 0.5) has three levels within 661 meV. With it, the second pair of levels there lies 351 meV lower than the first, and the third 853 meV lower. The closest fit to one threefold level has a split-off energy of 454 meV. That doesn't count as a value, since levels so far apart may be unrelated, and fit by chance.", "Without the coupling, the conduction edge isn't a threefold level that lies clear of the other bands, so it gets no split-off energy."]}, "run_times": {"this_property": ["r²SCAN+SOC single point with band energies (8 atoms, 98 k-points, with a search for the band edges over many further k-points): 8 s on 16 vCPUs (AMD EPYC)."]}}